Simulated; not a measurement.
{"material": "amorphous SiO₂/largely crystalline HfO₂ with an oxide layer of 75% Nd and 25% Sm", "family": "dipole layers between amorphous silica and largely crystalline hafnia", "design": {"dopant": "Sm", "codopant": "Nd", "share": 75}, "added_cations_1e14_per_cm2": {"Nd": 5.44, "Sm": 1.81}, "method": "Learned potentials made this structure. NEP89 quenched the two films, and PET-MAD relaxed them, and then, with every mass set to 25 u, melted the middle of the stack at 5000 K, held it at 3200 K for 4.5 ps, cooled it to 1400 K in 9 ps and then to 100 K, and relaxed it. r²SCAN in our DFT code at 500 eV (PAW, Γ point, dipole correction) then relaxed it for up to 12 steps, towards 0.12 eV/Å. Atoms tagged 0 stayed where the potentials put them, and those tagged 2 moved as one body. The undoped stacks' and crystalline oxides' values were calculated beforehand in our DFT code, with the same PAW files. A threshold shift is the vacuum step of a blank, which is the same stack with a layer of HfO₂, less this stack's. The learned potential is poor for open 4f shells, so it melted La in place of Nd, and only the DFT relaxation tells the two apart. There Nd is trivalent, with its 4f electrons held in the core, so their levels are left out of the gap. The learned potential is poor for open 4f shells, so it melted Y in place of Sm, and only the DFT relaxation tells the two apart. There Sm is trivalent, with its 4f electrons held in the core, so their levels are left out of the gap.", "check_against_measurements": "This method missed its check: for six elements, differences between mean shifts were 0.32 V off, where 0.25 was allowed and predicting no change gives 0.44. That supports a large change's direction, and not its size. The other quantities are unchecked. No measured shift was compared for Nd. No measured shift was compared for Sm.", "limits": "There is no silicon channel, gate metal or fixed charge, and the layer was put at the interface by hand. The potentials have no explicit long-range electrostatics. PET-MAD's energies favour large dipoles more than r²SCAN's do, so it probably exaggerates differences between layers. The slab's free faces can set its gap. The melt's height is fixed by an assumed volume for each oxide, which the added thickness mostly repeats.", "note": "This is one small glass. Its step scatters from glass to glass by 0.6 to 1.2 V, depending on the layer, so only the mean of many is a prediction. A state's shares are as our DFT code divides it among the atoms, and another division would give other shares.", "caution": "Some of these results are doubtful; see the notes after them.", "zero_of_the_shifts": "The blank only adds HfO₂ to HfO₂, which should shift nothing, yet its vacuum step lies 0.26 ± 0.05 V from that of the stack with no layer, for an unknown cause. So the zero of these shifts is unsure by about that much, and those from the blank were mostly more negative than the measured ones.", "threshold_shift_of_all_cells_V": {"mean": -0.48, "standard_error": 0.07, "cells": 128, "mean_from_the_stack_with_no_layer": -0.215}, "r2SCAN": {"vacuum_step_hafnia_less_silica_eV": -0.544, "slab_gap_eV": 4.182, "highest_filled_state_shares": {"Si": 0.0, "O": 0.96, "Hf": 0.04, "Nd": 0.0, "Sm": 0.0}, "lowest_empty_state_shares": {"Si": 0.03, "O": 0.56, "Hf": 0.15, "Nd": 0.24, "Sm": 0.02}, "threshold_shift_V": -0.874, "largest_force_left_eV_per_angstrom": 0.097, "dopants": {"Nd": {"effective_coordination_number": 5.14, "oxygen_bond_angstrom": 2.369, "share_of_its_oxygens_on_Si": 0.4, "share_of_its_oxygens_on_Hf": 0.73}, "Sm": {"effective_coordination_number": 5.37, "oxygen_bond_angstrom": 2.333, "share_of_its_oxygens_on_Si": 0.5, "share_of_its_oxygens_on_Hf": 0.5}}, "Si_O_Si_bridges": 40, "oxygens_on_one_Si": 16, "O_O_bonds": 0}, "structure_from_the_learned_potentials": {"cell_angstrom": [10.5, 10.5, 30.0], "elements": "Si O O Si Si Si Si O O Si Si O Si O O O O O O Si O O Si O O O O Si O Si O Si O O O O O O Si O O O Si O Si O Si Si O Si O Si Si O O Si O O O O O O O Si O Si O O O O O O O O O Hf Hf Hf O O O Hf O Hf O Hf O Hf Hf Hf O O O Hf O O Hf Hf O O Hf Hf O O O Hf O O Hf O O Hf O O O O O Hf Hf O O Hf O O Hf O O Hf Hf O O O O O O O O O O O Hf O O O Nd Nd O O O O O Sm Nd O O Nd Sm O O O Nd O O Nd", "tags": "00011000001101010111011001100101111101110100111110001101111001001010101012121222221222212211211211212121112211121121212211221222211121121121112211111111111111111111", "positions_angstrom": [[0.76, 0.581, 6.175], [4.452, 4.374, 8.341], [8.65, 3.185, 7.064], [8.165, 7.306, 15.959], [9.936, 4.956, 10.708], [4.683, 7.5, 6.874], [5.706, 1.906, 6.267], [0.191, 9.733, 6.881], [2.17, 0.05, 5.522], [8.631, 1.666, 6.475], [7.667, 6.91, 10.938], [7.604, 8.566, 10.958], [9.533, 9.768, 8.024], [5.298, 2.275, 15.211], [4.379, 6.017, 6.261], [9.543, 3.747, 11.721], [1.183, 1.844, 7.1], [0.412, 1.397, 11.238], [7.198, 4.073, 15.054], [7.424, 0.658, 12.78], [5.341, 3.475, 6.003], [5.778, 10.272, 9.654], [6.239, 3.185, 14.153], [3.704, 10.429, 7.777], [3.813, 7.754, 8.23], [5.047, 8.132, 10.845], [0.974, 5.36, 10.897], [9.352, 4.511, 7.668], [2.787, 3.875, 6.364], [9.496, 0.987, 14.762], [4.206, 8.718, 5.884], [5.168, 1.33, 16.552], [10.05, 10.002, 9.546], [4.486, 5.597, 15.594], [8.202, 0.183, 14.135], [6.159, 10.203, 12.31], [7.197, 1.58, 5.724], [9.208, 6.379, 11.037], [3.579, 3.446, 9.422], [6.855, 6.233, 12.1], [8.646, 0.603, 7.717], [3.503, 4.267, 10.815], [1.56, 3.396, 7.311], [2.054, 3.38, 8.857], [3.673, 8.086, 9.849], [10.035, 2.006, 13.64], [2.532, 5.494, 11.292], [0.118, 2.672, 12.287], [2.995, 9.484, 10.233], [7.62, 7.162, 8.023], [9.89, 1.242, 5.482], [4.726, 0.668, 8.807], [6.161, 9.325, 10.92], [9.549, 7.749, 15.188], [8.622, 8.436, 8.02], [9.942, 0.023, 11.071], [7.108, 6.616, 9.445], [3.993, 1.858, 9.743], [8.495, 5.896, 16.731], [9.582, 4.357, 9.264], [0.354, 4.46, 7.032], [0.243, 9.508, 12.035], [4.675, 0.869, 5.547], [4.265, 4.461, 6.716], [8.479, 0.574, 11.535], [3.661, 10.243, 6.152], [2.908, 6.814, 10.44], [8.454, 5.859, 7.439], [9.166, 1.91, 16.046], [5.608, 1.663, 7.884], [6.894, 2.144, 13.071], [6.298, 7.531, 7.136], [2.244, 7.035, 19.926], [6.502, 1.467, 24.516], [3.911, 4.921, 18.285], [5.064, 1.466, 22.99], [2.423, 0.149, 15.356], [10.32, 4.961, 22.986], [6.177, 10.214, 22.703], [8.947, 4.96, 24.454], [3.651, 6.721, 22.511], [10.314, 1.465, 22.987], [0.166, 4.915, 20.945], [5.062, 8.467, 22.996], [3.649, 10.219, 22.508], [7.65, 10.214, 24.088], [8.909, 3.205, 22.503], [0.125, 6.718, 20.01], [7.652, 6.713, 24.089], [7.653, 3.21, 24.086], [2.313, 2.29, 19.67], [0.405, 7.682, 18.181], [3.691, 8.471, 24.468], [3.13, 0.594, 20.527], [9.702, 2.814, 18.627], [8.902, 6.715, 22.504], [9.161, 10.212, 20.315], [2.268, 8.792, 18.715], [1.25, 8.466, 24.515], [2.449, 9.217, 13.739], [2.4, 6.715, 24.093], [7.193, 6.922, 20.55], [6.186, 3.214, 22.695], [1.999, 4.496, 16.244], [4.266, 0.039, 16.154], [0.467, 3.137, 20.12], [0.936, 3.213, 22.695], [6.508, 4.961, 24.516], [10.173, 9.035, 16.855], [6.566, 0.678, 17.073], [1.802, 7.223, 15.565], [2.402, 3.213, 24.09], [3.858, 7.616, 17.969], [3.908, 10.059, 19.084], [0.929, 6.715, 22.702], [10.146, 8.427, 20.881], [0.927, 10.216, 22.702], [4.204, 6.446, 19.84], [2.398, 10.216, 24.092], [8.943, 8.465, 24.459], [7.209, 3.362, 17.954], [3.014, 6.199, 16.671], [3.693, 1.466, 24.465], [3.658, 3.212, 22.507], [2.75, 3.228, 17.829], [6.178, 6.716, 22.705], [1.256, 4.963, 24.515], [10.314, 8.466, 22.988], [5.069, 4.963, 22.992], [8.742, 6.141, 19.664], [10.257, 1.386, 20.892], [7.626, 8.792, 20.095], [8.899, 10.216, 22.502], [2.205, 1.97, 16.32], [4.938, 1.442, 20.904], [6.503, 8.464, 24.518], [1.549, 9.993, 20.064], [5.16, 8.011, 20.696], [1.25, 1.469, 24.517], [5.424, 5.144, 20.858], [8.237, 1.595, 17.872], [1.658, 9.65, 17.033], [3.696, 4.964, 24.46], [8.943, 1.46, 24.461], [10.061, 4.239, 16.812], [3.002, 3.494, 14.222], [1.144, 4.37, 18.586], [0.11, 10.381, 15.196], [6.713, 7.081, 15.317], [7.672, 1.052, 19.742], [2.795, 1.265, 13.713], [2.296, 0.045, 11.989], [5.969, 9.072, 18.349], [9.536, 10.389, 18.253], [1.476, 3.398, 12.592], [6.204, 3.032, 20.058], [6.375, 5.12, 16.856], [5.145, 4.081, 13.368], [8.126, 8.528, 17.052], [4.588, 2.278, 17.753], [5.21, 6.473, 13.496], [2.765, 5.869, 12.856], [6.178, 6.606, 18.784], [0.906, 7.602, 13.571]]}, "structure_after_r2SCAN": {"cell_angstrom": [10.5, 10.5, 30.0], "elements": "Si O O Si Si Si Si O O Si Si O Si O O O O O O Si O O Si O O O O Si O Si O Si O O O O O O Si O O O Si O Si O Si Si O Si O Si Si O O Si O O O O O O O Si O Si O O O O O O O O O Hf Hf Hf O O O Hf O Hf O Hf O Hf Hf Hf O O O Hf O O Hf Hf O O Hf Hf O O O Hf O O Hf O O Hf O O O O O Hf Hf O O Hf O O Hf O O Hf Hf O O O O O O O O O O O Hf O O O Nd Nd O O O O O Sm Nd O O Nd Sm O O O Nd O O Nd", "tags": "00011000001101010111011001100101111101110100111110001101111001001010101012121222221222212211211211212121112211121121212211221222211121121121112211111111111111111111", "positions_angstrom": [[0.76, 0.581, 6.175], [4.452, 4.374, 8.341], [8.65, 3.185, 7.064], [8.009, 7.018, 15.84], [9.874, 4.915, 10.735], [4.683, 7.5, 6.874], [5.706, 1.906, 6.267], [0.191, 9.733, 6.881], [2.17, 0.05, 5.522], [8.631, 1.666, 6.475], [7.592, 6.828, 10.938], [7.52, 8.48, 10.967], [9.533, 9.768, 8.024], [5.179, 2.104, 15.258], [4.379, 6.017, 6.261], [9.472, 3.715, 11.758], [1.183, 1.844, 7.1], [0.233, 1.354, 11.193], [7.076, 3.875, 14.945], [7.286, 0.513, 12.721], [5.341, 3.475, 6.003], [5.738, 10.214, 9.641], [6.077, 2.967, 14.12], [3.704, 10.429, 7.777], [3.813, 7.754, 8.23], [4.972, 8.022, 10.794], [0.907, 5.294, 10.968], [9.352, 4.511, 7.668], [2.787, 3.875, 6.364], [9.37, 0.806, 14.694], [4.206, 8.718, 5.884], [4.993, 1.088, 16.555], [10.037, 9.962, 9.54], [4.202, 5.329, 15.487], [8.082, 0.024, 14.05], [6.014, 10.069, 12.288], [7.197, 1.58, 5.724], [9.15, 6.336, 11.061], [3.579, 3.451, 9.422], [6.765, 6.099, 12.047], [8.646, 0.603, 7.717], [3.478, 4.29, 10.802], [1.56, 3.396, 7.311], [2.054, 3.38, 8.857], [3.602, 8.046, 9.829], [9.942, 1.884, 13.63], [2.474, 5.49, 11.27], [0.018, 2.59, 12.286], [2.969, 9.466, 10.181], [7.62, 7.162, 8.023], [9.89, 1.242, 5.482], [4.726, 0.668, 8.807], [6.068, 9.218, 10.894], [9.375, 7.498, 15.038], [8.622, 8.436, 8.02], [9.81, -0.043, 11.058], [7.091, 6.573, 9.418], [4.002, 1.867, 9.737], [8.359, 5.615, 16.608], [9.582, 4.357, 9.264], [0.354, 4.46, 7.032], [0.088, 9.452, 12.036], [4.675, 0.869, 5.547], [4.265, 4.461, 6.716], [8.322, 0.477, 11.458], [3.661, 10.243, 6.152], [2.757, 6.797, 10.364], [8.454, 5.859, 7.439], [8.996, 1.69, 15.992], [5.608, 1.663, 7.884], [6.741, 1.983, 13.011], [6.298, 7.531, 7.136], [2.064, 6.71, 19.792], [6.26, 1.092, 24.4], [3.688, 4.672, 18.145], [4.822, 1.091, 22.874], [2.262, -0.045, 15.319], [10.077, 4.586, 22.87], [5.934, 9.84, 22.587], [8.704, 4.585, 24.338], [3.408, 6.346, 22.394], [10.072, 1.09, 22.871], [-0.088, 4.572, 20.843], [4.819, 8.092, 22.88], [3.406, 9.844, 22.392], [7.407, 9.839, 23.972], [8.666, 2.831, 22.386], [-0.038, 6.352, 19.864], [7.41, 6.339, 23.972], [7.41, 2.836, 23.97], [2.099, 1.986, 19.563], [0.248, 7.375, 18.049], [3.448, 8.096, 24.352], [2.918, 0.277, 20.42], [9.519, 2.503, 18.536], [8.66, 6.341, 22.387], [8.992, 9.855, 20.199], [2.095, 8.5, 18.607], [1.008, 8.091, 24.399], [2.271, 9.137, 13.676], [2.157, 6.341, 23.976], [7.032, 6.622, 20.455], [5.943, 2.839, 22.579], [1.666, 4.317, 16.137], [4.083, -0.181, 16.115], [0.255, 2.8, 20.037], [0.693, 2.838, 22.579], [6.265, 4.587, 24.4], [10.014, 8.741, 16.737], [6.361, 0.368, 17.068], [1.633, 7.135, 15.487], [2.159, 2.839, 23.973], [3.696, 7.345, 17.85], [3.73, 9.745, 19.002], [0.686, 6.341, 22.586], [9.937, 8.046, 20.754], [0.684, 9.842, 22.586], [4.021, 6.121, 19.734], [2.155, 9.842, 23.976], [8.7, 8.091, 24.342], [7.013, 3.017, 17.935], [2.746, 5.983, 16.56], [3.45, 1.091, 24.348], [3.415, 2.837, 22.39], [2.535, 2.992, 17.79], [5.935, 6.342, 22.588], [1.013, 4.588, 24.399], [10.071, 8.092, 22.872], [4.826, 4.588, 22.875], [8.548, 5.831, 19.541], [10.066, 1.036, 20.785], [7.422, 8.48, 19.951], [8.656, 9.842, 22.385], [2.022, 1.805, 16.244], [4.73, 1.083, 20.798], [6.26, 8.09, 24.402], [1.35, 9.658, 19.971], [4.966, 7.68, 20.616], [1.008, 1.094, 24.4], [5.195, 4.752, 20.724], [8.062, 1.27, 17.817], [1.46, 9.459, 16.992], [3.454, 4.59, 24.344], [8.7, 1.086, 24.345], [9.855, 3.92, 16.747], [2.862, 3.322, 14.28], [0.925, 4.117, 18.532], [-0.047, 10.173, 15.116], [6.544, 6.805, 15.204], [7.521, 0.748, 19.694], [2.825, 1.135, 13.773], [2.216, 0.078, 11.942], [5.765, 8.739, 18.278], [9.347, 10.068, 18.154], [1.437, 3.209, 12.563], [6.054, 2.646, 20.023], [6.14, 4.813, 16.834], [4.948, 3.833, 13.342], [7.944, 8.246, 16.925], [4.383, 2.02, 17.758], [5.111, 6.153, 13.468], [2.701, 5.866, 12.829], [5.984, 6.339, 18.702], [0.766, 7.526, 13.471]]}, "notes_on_the_results": {"known_limit": "Where our DFT code holds a lanthanide's 4f shell in the core, it uses pslibrary's PAW files with an added f projector. That projector was set by agreement with VASP, so a repeat in VASP isn't wholly independent. "}, "run_times": ["melt and quench of 2 cells with the learned potential PET-MAD, 64 runs (164 atoms): 2,916 to 4,838 s each on 4 vCPUs (AMD EPYC, Intel Xeon).", "r²SCAN relaxation in our DFT code, 128 runs (164 atoms): 154 to 1,115 s each on 16 vCPUs (AMD EPYC, Intel Xeon).", "HSE06 single point in our DFT code, 4 runs (164 atoms): 474 to 1,267 s each on 16 vCPUs (AMD EPYC, Intel Xeon)."]}